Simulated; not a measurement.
{"formula": "K2Tl2Te2S", "space_group": "C2/m", "property": "Bader charges", "method": {"name": "r²SCAN+rVV10, with Bader's analysis of the density", "program": "our DFT code", "known_error": "In our tests on over 100 crystals, our DFT code's and VASP's mean charges of an element differed by 0.01 e in the median, and by about 0.3 e at most, in perchlorates, where our DFT code's match a calculation with all the electrons."}, "notes": ["A Bader charge is not an oxidation state: in a salt it's usually smaller, and in an alloy it also counts how the atoms share the space.", "Our own script averages the atoms' charges, and gives any maximum of the density on a bond between two like atoms of a non-metal or metalloid to those atoms.", "Electrons between the atoms, as in an electride, count as an atom's unless the density has a maximum there.", "The values leave out spin–orbit coupling."], "caution": "The crystal's structure or ground state is in some doubt; see the notes after the results.", "structure": {"cell": {"a": 15.504, "b": 4.567, "c": 8.312, "beta": 121.44}, "sites": [["K", "4i", 0.464, 0, 0.2222], ["Tl", "4i", 0.1921, 0, 0.2754], ["Te", "4i", 0.1594, 0, 0.6256], ["S", "2a", 0, 0, 0]], "relaxed_in": "r²SCAN+rVV10", "starting_structure": "a calculated one from the Alexandria database"}, "values": {"mean_charges_e": {"K": 0.82, "Tl": 0.44, "Te": -0.77, "S": -0.97}, "mean_basin_volumes_Å3": {"K": 23.6, "Tl": 32.4, "Te": 52.1, "S": 34.6}}, "ground_state": {"method": "r²SCAN+rVV10", "program": "our DFT code", "energy_above_hull_meV_per_atom": 62, "magnetic_order": "none"}, "notes_on_the_results": {"notes": ["The remaining notes are on the crystal's structure and ground state.", "The ground state's bands, in r²SCAN+rVV10, touch or overlap only slightly, and that functional can close a real gap."]}, "run_times": {"this_property": ["Our DFT code, r²SCAN+rVV10 single point with Bader charges (7 atoms, 144 k-points): 27 s on 4 vCPUs (Intel Xeon)."]}}